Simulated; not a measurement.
{"material": "amorphous SiO₂/largely crystalline HfO₂ with an oxide layer of 75% Ga and 25% Ge", "family": "dipole layers between amorphous silica and largely crystalline hafnia", "design": {"dopant": "Ge", "codopant": "Ga", "share": 75}, "added_cations_1e14_per_cm2": {"Ga": 5.44, "Ge": 1.81}, "method": "Learned potentials made this structure. NEP89 quenched the two films, and PET-MAD relaxed them, and then, with every mass set to 25 u, melted the middle of the stack at 5000 K, held it at 3200 K for 4.5 ps, cooled it to 1400 K in 9 ps and then to 100 K, and relaxed it. r²SCAN at 500 eV (PAW, Γ point, dipole correction) then relaxed it for up to 12 steps, towards 0.12 eV/Å. Atoms tagged 0 stayed where the potentials put them, and those tagged 2 moved as one body. The undoped stacks' and crystalline oxides' values were calculated beforehand in the DFT code, with the same PAW files. A threshold shift is the vacuum step of a blank, which is the same stack with a layer of HfO₂, less this stack's.", "check_against_measurements": "This method missed its check: for six elements, differences between mean shifts were 0.32 V off, where 0.25 was allowed and predicting no change gives 0.44. That supports a large change's direction, and not its size. The other quantities are unchecked. No measured shift was compared for Ga. No measured shift was compared for Ge.", "limits": "There is no silicon channel, gate metal or fixed charge, and the layer was put at the interface by hand. The potentials have no explicit long-range electrostatics. PET-MAD's energies favour large dipoles more than r²SCAN's do, so it probably exaggerates differences between layers. The slab's free faces can set its gap. The melt's height is fixed by an assumed volume for each oxide, which the added thickness mostly repeats.", "note": "This is one small glass. Its step scatters from glass to glass by 0.6 to 1.2 V, depending on the layer, so only the mean of many is a prediction. A state's shares are as the DFT code divides it among the atoms, and another division would give other shares.", "zero_of_the_shifts": "The blank only adds HfO₂ to HfO₂, which should shift nothing, yet its vacuum step lies 0.26 ± 0.05 V from that of the stack with no layer, for an unknown cause. So the zero of these shifts is unsure by about that much, and those from the blank were mostly more negative than the measured ones.", "threshold_shift_of_all_cells_V": {"mean": 0.175, "standard_error": 0.072, "cells": 128, "mean_from_the_stack_with_no_layer": 0.44}, "r2SCAN": {"vacuum_step_hafnia_less_silica_eV": -2.93, "slab_gap_eV": 2.988, "highest_filled_state_shares": {"O": 0.97, "Si": 0.03, "Hf": 0.0, "Ga": 0.0, "Ge": 0.0}, "lowest_empty_state_shares": {"O": 0.4, "Si": 0.0, "Hf": 0.58, "Ga": 0.0, "Ge": 0.01}, "threshold_shift_V": 2.196, "largest_force_left_eV_per_angstrom": 0.096, "dopants": {"Ga": {"effective_coordination_number": 4.39, "oxygen_bond_angstrom": 1.912, "share_of_its_oxygens_on_Si": 0.43, "share_of_its_oxygens_on_Hf": 0.62}, "Ge": {"effective_coordination_number": 4.44, "oxygen_bond_angstrom": 1.792, "share_of_its_oxygens_on_Si": 0.22, "share_of_its_oxygens_on_Hf": 0.67}}, "Si_O_Si_bridges": 42, "oxygens_on_one_Si": 12, "O_O_bonds": 0}, "structure_from_the_learned_potentials": {"cell_angstrom": [10.5, 10.5, 29.0], "elements": "O O Si O O O O O O O Si O O O Si Si O O Si Si O O Si Si O O Si O Si Si O Si Si Si Si Si O Si Si O Si O Si O O O O O Si O O O O O O Si O O O O O O O Si O O Si O O O O O O Hf Hf Hf O O O Hf O O O O O Hf O O O Hf Hf Hf O O O Hf O O O O O Hf O O O O O O O Hf O O O O Hf O Hf O O Hf Hf O O O Hf O O O O O Hf O Hf Hf Hf Hf O Hf O O O Hf O Hf Ga Ga O O O Ga O O O Ge O O Ga Ge O O O Ga O O Ga", "tags": "101000101101001011110110100000111000111111111010111100001000001000010111221122212111221111121222212112122121221211111212211122222221111211122221111111111111111111111", "positions_angstrom": [[8.429, 8.627, 10.187], [10.096, 2.97, 6.224], [0.134, 0.555, 11.197], [10.276, 7.886, 8.347], [8.275, 9.634, 7.704], [0.673, 5.413, 7.466], [7.267, 2.532, 9.543], [6.567, 9.819, 5.559], [1.109, 6.302, 9.882], [1.172, 1.273, 12.195], [7.968, 6.648, 6.573], [7.982, 8.07, 12.812], [10.433, 0.871, 7.768], [6.603, 4.826, 8.565], [6.468, 7.485, 13.049], [10.237, 1.318, 6.214], [5.419, 3.653, 14.608], [6.472, 1.798, 13.333], [7.584, 0.658, 13.236], [2.222, 5.541, 10.738], [8.426, 7.992, 5.717], [3.506, 1.946, 11.265], [6.308, 2.333, 14.868], [3.906, 7.888, 8.123], [3.622, 6.322, 10.804], [9.047, 0.356, 5.589], [1.273, 0.52, 8.6], [5.052, 3.951, 6.743], [8.095, 9.594, 6.091], [8.754, 8.41, 8.656], [9.664, 1.725, 10.563], [4.178, 7.82, 11.084], [3.128, 2.626, 9.844], [2.573, 0.771, 6.06], [4.541, 2.48, 7.194], [5.128, 10.182, 6.224], [3.338, 8.486, 12.278], [2.288, 4.941, 13.522], [8.456, 9.144, 11.689], [7.8, 2.431, 15.593], [6.759, 4.063, 10.061], [5.713, 7.698, 11.624], [2.617, 1.868, 12.623], [2.607, 4.123, 10.094], [2.28, 2.08, 18.325], [2.347, 10.496, 7.495], [7.399, 10.369, 11.859], [4.578, 6.407, 7.974], [8.835, 2.952, 9.878], [1.528, 5.455, 12.201], [8.291, 4.278, 10.73], [10.188, 0.37, 15.792], [7.896, 7.128, 8.142], [5.435, 1.147, 6.906], [3.135, 2.264, 6.398], [9.962, 4.317, 7.186], [0.058, 3.063, 15.026], [4.354, 2.448, 8.801], [2.32, 7.533, 7.884], [6.473, 6.124, 6.216], [8.878, 5.3, 6.463], [1.109, 0.936, 5.379], [4.123, 8.522, 9.614], [0.96, 6.769, 8.359], [9.624, 3.639, 8.633], [4.681, 8.892, 7.109], [5.628, 5.337, 7.366], [1.852, 1.916, 9.17], [3.78, 10.468, 5.3], [9.911, 9.806, 11.961], [2.579, 3.379, 13.279], [0.851, 10.239, 9.943], [5.775, 5.655, 21.689], [7.03, 2.153, 23.271], [5.925, 5.704, 19.612], [3.283, 0.368, 18.419], [8.498, 5.657, 21.876], [5.776, 2.153, 21.689], [5.738, 0.404, 23.646], [1.169, 9.589, 16.011], [5.736, 7.41, 23.645], [4.658, 0.304, 19.995], [1.936, 4.052, 19.765], [7.501, 7.814, 16.319], [0.483, 3.905, 23.637], [9.614, 7.405, 22.164], [7.947, 1.976, 18.418], [9.847, 3.87, 20.075], [7.096, 4.125, 19.156], [6.129, 2.2, 19.572], [6.361, 9.357, 15.916], [7.032, 9.152, 23.271], [1.58, 5.254, 17.522], [3.25, 2.156, 21.885], [5.778, 9.15, 21.687], [9.613, 3.905, 22.163], [0.484, 0.404, 23.638], [4.686, 7.498, 20.022], [8.5, 9.154, 21.877], [9.366, 5.559, 18.066], [1.842, 0.263, 19.873], [4.362, 7.408, 22.175], [1.867, 8.329, 14.647], [8.18, 7.403, 23.694], [2.925, 3.905, 23.697], [2.95, 3.296, 16.26], [5.737, 3.907, 23.646], [4.678, 9.118, 17.891], [8.177, 3.905, 23.689], [1.775, 9.154, 23.271], [1.984, 9.168, 17.946], [0.483, 7.405, 23.638], [1.875, 7.228, 19.49], [9.849, 0.618, 19.963], [3.411, 3.798, 18.313], [0.129, 7.735, 16.627], [0.79, 2.234, 19.604], [0.526, 5.649, 21.681], [7.118, 7.353, 19.115], [1.776, 5.653, 23.269], [7.032, 5.655, 23.27], [7.084, 9.963, 17.81], [7.19, 0.285, 20.112], [4.729, 3.87, 20.06], [9.613, 0.406, 22.165], [3.248, 9.158, 21.885], [2.924, 0.406, 23.7], [3.249, 5.657, 21.883], [0.523, 2.153, 21.683], [8.179, 0.404, 23.692], [4.364, 0.406, 22.176], [9.894, 7.384, 19.95], [5.989, 9.17, 19.529], [0.688, 9.054, 19.58], [3.46, 7.458, 18.209], [4.364, 3.907, 22.174], [3.28, 7.156, 16.297], [8.785, 7.488, 17.759], [4.484, 5.63, 18.205], [0.525, 9.15, 21.683], [8.496, 2.154, 21.877], [1.777, 2.154, 23.269], [2.922, 7.405, 23.698], [0.557, 5.601, 19.44], [8.816, 3.726, 18.442], [5.439, 4.681, 13.047], [3.718, 5.779, 13.629], [3.232, 1.008, 13.814], [10.43, 2.927, 17.798], [1.518, 6.646, 16.003], [6.608, 5.969, 13.475], [5.458, 8.241, 14.267], [9.046, 1.348, 13.402], [9.417, 1.795, 15.052], [9.538, 9.399, 18.297], [5.643, 4.246, 11.231], [1.082, 3.717, 16.353], [8.439, 0.299, 18.806], [4.745, 2.143, 18.172], [1.392, 5.239, 14.855], [5.399, 1.211, 15.686], [3.537, 7.772, 13.955], [7.436, 10.204, 14.579], [2.763, 0.334, 16.372], [3.592, 1.732, 15.436]]}, "structure_after_r2SCAN": {"cell_angstrom": [10.5, 10.5, 29.0], "elements": "O O Si O O O O O O O Si O O O Si Si O O Si Si O O Si Si O O Si O Si Si O Si Si Si Si Si O Si Si O Si O Si O O O O O Si O O O O O O Si O O O O O O O Si O O Si O O O O O O Hf Hf Hf O O O Hf O O O O O Hf O O O Hf Hf Hf O O O Hf O O O O O Hf O O O O O O O Hf O O O O Hf O Hf O O Hf Hf O O O Hf O O O O O Hf O Hf Hf Hf Hf O Hf O O O Hf O Hf Ga Ga O O O Ga O O O Ge O O Ga Ge O O O Ga O O Ga", "tags": "101000101101001011110110100000111000111111111010111100001000001000010111221122212111221111121222212112122121221211111212211122222221111211122221111111111111111111111", "positions_angstrom": [[8.482, 8.613, 10.196], [10.096, 2.97, 6.224], [0.168, 0.598, 11.185], [10.276, 7.886, 8.347], [8.275, 9.634, 7.704], [0.673, 5.413, 7.466], [7.276, 2.548, 9.584], [6.567, 9.819, 5.559], [1.113, 6.329, 9.887], [1.211, 1.32, 12.185], [7.968, 6.648, 6.573], [8.045, 8.116, 12.794], [10.433, 0.871, 7.768], [6.603, 4.826, 8.565], [6.549, 7.513, 13.018], [10.237, 1.318, 6.214], [5.424, 3.654, 14.551], [6.558, 1.914, 13.196], [7.693, 0.796, 13.074], [2.252, 5.568, 10.696], [8.426, 7.992, 5.717], [3.536, 2.003, 11.219], [6.412, 2.392, 14.748], [3.906, 7.888, 8.123], [3.648, 6.342, 10.791], [9.047, 0.356, 5.589], [1.273, 0.52, 8.6], [5.052, 3.951, 6.743], [8.095, 9.594, 6.091], [8.754, 8.41, 8.656], [9.695, 1.752, 10.548], [4.236, 7.825, 11.076], [3.115, 2.652, 9.799], [2.573, 0.771, 6.06], [4.541, 2.48, 7.194], [5.128, 10.182, 6.224], [3.448, 8.495, 12.304], [2.378, 4.987, 13.453], [8.524, 9.178, 11.669], [7.896, 2.561, 15.447], [6.788, 4.092, 10.058], [5.782, 7.667, 11.593], [2.665, 1.91, 12.565], [2.616, 4.157, 10.037], [2.549, 2.286, 18.247], [2.347, 10.496, 7.495], [7.476, 10.425, 11.758], [4.578, 6.407, 7.974], [8.846, 2.974, 9.883], [1.575, 5.473, 12.166], [8.319, 4.316, 10.718], [10.284, 0.566, 15.627], [7.896, 7.128, 8.142], [5.435, 1.147, 6.906], [3.135, 2.264, 6.398], [9.962, 4.317, 7.186], [0.131, 3.254, 14.864], [4.354, 2.448, 8.801], [2.32, 7.533, 7.884], [6.473, 6.124, 6.216], [8.878, 5.3, 6.463], [1.109, 0.936, 5.379], [4.145, 8.532, 9.615], [0.96, 6.769, 8.359], [9.624, 3.639, 8.633], [4.681, 8.892, 7.109], [5.628, 5.337, 7.366], [1.835, 1.931, 9.161], [3.78, 10.468, 5.3], [9.96, 9.854, 11.985], [2.622, 3.406, 13.274], [0.879, 10.249, 9.957], [5.985, 5.861, 21.478], [7.24, 2.359, 23.06], [6.116, 5.912, 19.401], [3.465, 0.539, 18.216], [8.708, 5.863, 21.665], [5.985, 2.36, 21.478], [5.948, 0.61, 23.434], [1.278, 9.802, 15.858], [5.946, 7.616, 23.434], [4.86, 0.514, 19.771], [2.135, 4.272, 19.583], [7.686, 8.013, 16.174], [0.693, 4.112, 23.426], [9.824, 7.611, 21.953], [8.169, 2.198, 18.239], [10.044, 4.072, 19.878], [7.295, 4.349, 18.952], [6.326, 2.422, 19.344], [6.501, 9.534, 15.754], [7.242, 9.358, 23.06], [1.837, 5.515, 17.373], [3.46, 2.362, 21.674], [5.988, 9.356, 21.476], [9.822, 4.111, 21.952], [0.694, 0.611, 23.427], [4.852, 7.705, 19.799], [8.71, 9.36, 21.666], [9.563, 5.738, 17.861], [2.03, 0.418, 19.659], [4.572, 7.614, 21.964], [1.909, 8.471, 14.554], [8.389, 7.609, 23.483], [3.134, 4.111, 23.486], [3.064, 3.462, 16.114], [5.946, 4.114, 23.435], [4.871, 9.277, 17.654], [8.387, 4.111, 23.478], [1.984, 9.36, 23.059], [2.196, 9.322, 17.741], [0.692, 7.611, 23.427], [2.087, 7.434, 19.317], [10.046, 0.836, 19.765], [3.595, 4.021, 18.102], [0.307, 7.921, 16.571], [0.992, 2.436, 19.414], [0.736, 5.855, 21.47], [7.304, 7.562, 18.956], [1.986, 5.859, 23.058], [7.241, 5.861, 23.059], [7.249, 10.196, 17.639], [7.401, 0.486, 19.938], [4.93, 4.084, 19.853], [9.823, 0.612, 21.954], [3.457, 9.364, 21.674], [3.133, 0.612, 23.489], [3.458, 5.863, 21.672], [0.732, 2.359, 21.472], [8.389, 0.61, 23.481], [4.574, 0.612, 21.965], [10.089, 7.576, 19.757], [6.188, 9.384, 19.319], [0.885, 9.228, 19.365], [3.646, 7.625, 17.978], [4.574, 4.114, 21.962], [3.495, 7.338, 16.011], [8.964, 7.67, 17.586], [4.698, 5.84, 17.976], [0.734, 9.356, 21.472], [8.706, 2.36, 21.665], [1.986, 2.361, 23.058], [3.132, 7.611, 23.487], [0.778, 5.805, 19.232], [9.02, 3.937, 18.249], [5.476, 4.752, 13.008], [3.815, 5.788, 13.57], [3.345, 1.051, 13.72], [10.671, 3.163, 17.619], [1.649, 6.873, 15.816], [6.662, 6.008, 13.503], [5.599, 8.345, 14.207], [9.126, 1.554, 13.214], [9.511, 1.973, 14.864], [9.718, 9.605, 18.112], [5.674, 4.299, 11.224], [1.216, 3.909, 16.154], [8.629, 0.508, 18.615], [4.987, 2.388, 17.928], [1.492, 5.379, 14.782], [5.526, 1.231, 15.545], [3.675, 7.832, 13.992], [7.606, 10.367, 14.433], [2.831, 0.583, 16.233], [3.744, 1.923, 15.258]]}, "run_times": ["melt and quench of 2 cells with the learned potential PET-MAD, 64 runs (165 atoms): 2,608 to 5,691 s each on 4 vCPUs (AMD EPYC, Intel Xeon).", "r²SCAN relaxation, 128 runs (165 atoms): 103 to 816 s each on 16 vCPUs (AMD EPYC, Intel Xeon).", "HSE06 single point, 4 runs (165 atoms): 396 to 759 s each on 16 vCPUs (AMD EPYC)."]}